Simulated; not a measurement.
{"formula": "MgSnP2", "space_group": "I-42d", "property": "point defect", "of": {"defect": "Al on Mg's site"}, "method": {"name": "r²SCAN supercell at one k-point, searched from several starting structures in PBEsol, corrected for its size, and set against HSE06's band edges", "program": "VASP 6.6.1, with our DFT code for the band edges and the permittivity, and pydefect 0.10.1 for the correction", "known_error": "Twenty donors' levels were 0.15 eV from measured ones on average, but the seven deeper than 0.1 eV were 0.4 off and the worst 1.4; formation energies were 0.5 eV off for Schottky and Frenkel pairs, nearly all in halides, and a like calculation of neutral oxygen vacancies was 0.8 eV off."}, "notes": ["Charges from +1 to −3 were calculated, in a supercell of 48 atoms whose images lie 11.0 Å apart. There, at one mean-value k-point, away from Γ, VASP relaxed 18 defect structures with PBEsol, and then, with r²SCAN, the best at each charge that the defect held. A relaxation stops, often at its first step in the second functional, once it is predicted to gain under 4 meV more in the first or 8 meV in the second, and that gain is counted. One that runs out of steps may have up to 50 meV left. The size correction (after Kumagai and Oba) uses a static permittivity of 10.4 to 11.1 by axis.", "The remaining notes are on the crystal's structure and ground state.", "The gap in r²SCAN is typically 20 to 30% too narrow, by our tests."], "caution": "Some of these results are doubtful; see the notes after them.", "values": {"host_band_gap_eV": 2.09, "stable_charges": [1, 0], "transition_levels": [{"charges": "+1/0", "above_valence_band_eV": 2.07, "below_conduction_band_eV": 0.03, "kind": "probably a shallow donor"}], "formation_energy_with_fermi_level_at_valence_band_top_eV": {"+1": -0.79, "0": 1.27}, "formation_energy_with_fermi_level_in_mid_gap_eV": 0.25, "growth_for_these_energies": {"favours_the_defect": "most", "chemical_potentials_from_elements_at_0_K_eV": {"Al": -1.32, "Mg": -1.32}, "in_equilibrium_with": ["elemental Sn", "solid MgP₄ from the Materials Project", "solid AlP from the Materials Project"]}, "unpaired_electrons": {"+1": 0, "0": 1}}, "structure": {"cell": {"a": 5.901, "c": 11.496}, "sites": [["Mg", "4a", 0, 0, 0], ["Sn", "4b", 0, 0, 0.5], ["P", "8d", 0.2537, 0.25, 0.125]], "relaxed_in": "r²SCAN", "starting_structure": "a calculated one from the Materials Project"}, "ground_state": {"method": "r²SCAN", "program": "our DFT code", "energy_above_hull_meV_per_atom": 0, "magnetic_order": "none"}, "notes_on_the_results": {"notes": ["Aligned by the mean electrostatic potential, HSE06's valence-band top lies 0.27 eV below r²SCAN's, and its conduction-band bottom 0.06 eV above r²SCAN's, whose gap is 1.76 eV with the supercell's settings. These values leave out spin–orbit coupling, which hardly changes the ground state's gap. Unless it is said below, a deep level stays put while those edges move, so its depth changes by that edge's shift.", "At a charge of 0 the electron has a wide orbital made of the band's own states, so that electron's energy is counted from the conduction-band bottom, and moves with it from r²SCAN to HSE06.", "At a charge of +1, it has 4 P at 2.42 Å, where Mg had 4 P at 2.55 Å. At a charge of 0, with one unpaired electron and 55% of the atoms' spin on two Sn and two P, it has 4 P at 2.36 to 2.43 Å, where Mg had 4 P at 2.55 Å.", "At a charge of −1 the extra electrons spread widely from each of the search's usual starting structures that settled in PBEsol, whose conduction band lies too low. A DX centre isn't ruled out.", "These further numbers aren't settled. At a charge of 0 the search for a trapped electron found one that is bound by 0.25 eV, but only 22% of it lies on its leading atom. The distortion that traps the electron costs 0.25 eV, so that its light would peak at 1.60 eV.", "With the Fermi level at the valence-band top, the formation energy is 3.57 eV at a charge of −1, 6.08 eV at −2 and 8.93 eV at −3. By these runs those charges are never stable, and in a larger cell the defect may not keep them.", "With the Fermi level less than 0.79 eV above the valence-band top its energy is below zero, so it would form until it had pushed the Fermi level back.", "The level (+1/0) is probably shallow, since nearly all of its depth is the correction for the cell's size. Only the nearest neighbours are listed, so longer bonds may be left out."]}, "run_times": {"this_property": ["Our DFT code, r²SCAN single point (8 atoms, 75 k-points): 9 s on 4 vCPUs (Intel Xeon Platinum 8488C).", "Our DFT code, HSE06 single point with band energies (8 atoms, 75 k-points, bands at 3 k-points): 26 s on 16 vCPUs (AMD EPYC).", "Our DFT code, r²SCAN single point with band energies (8 atoms, 5×5×5 k-mesh, bands at 4 k-points): 4 s on 4 vCPUs (AMD EPYC 9R45).", "Our DFT code, r²SCAN DFPT Γ-point phonons, permittivity and Born charges with their ground state (8 atoms, 75 k-points, 7×7×7 k-mesh for the density and further k-points of its own for the field's response): 73 s on 4 vCPUs (Intel Xeon 6975P-C).", "pydefect, finite-size charge corrections, 28 runs: 2 to 3 s each on 4 vCPUs, summing to 57 s.", "Its runs, timed or not, include those on the perfect crystal, and any on an element, but not those behind its hull of competing phases."]}}